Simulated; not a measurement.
{"material": "amorphous Si₆₈B₂₀Zr₁₂ oxide", "family": "silicate glasses and oxynitrides", "design": {"base": "Si", "second": "B", "second_percent": 20, "third": "Zr", "third_percent": 12, "fourth": null, "fourth_percent": 0, "nitrogen": 0}, "nominal_atomic_percent": {"B": 6.9, "O": 65.52, "Si": 23.45, "Zr": 4.14}, "method": "One cell of this glass, which learned potentials quenched from the melt and DFT then relaxed. One cell's values scatter about the glass's. Springs kept the hot anions from pairing. So fast a quench leaves more disorder than a real glass has, and the composition may really crystallise or unmix. VASP then calculated the cells in r²SCAN+rVV10 at one k-point, without spin. A cell counts as relaxed if no force is over 0.15 eV/Å. A learned potential proposes how the ions follow a strain or a field, and directions in which it slides are pinned. That can leave one cell's modulus a fifth too high. The moduli are Voigt's averages, an upper bound. Neighbours are counted within 1.32 times the cation's usual distance to its three nearest anions, and their means are over the cations. The mean bond length averages each kind of bond's median. The formation energy is from the elements' crystals and molecules, whose runs had their own cutoff and k-meshes, with no correction. The electrons' responses are plain r²SCAN's. The spectrum is of independent electrons on a finer mesh, with the empty bands raised by HSE06's shift. Tauc's line is fitted where α is 30,000 to 100,000 per cm, and no gap is given where it ends well below the cells' lowest transitions. The index is at 633 nm, from ε∞ in a finite field, with that spectrum's dispersion.", "check_against_measurements": {"summary": "Against measurements on dense films and bulk glasses of oxides and oxynitrides, this method's mean error, and its root-mean-square error in a change, were: density 1% low and 5% (45 cases); Young's modulus 18% low and 21% (29 cases); index 1% high and 3% (34 cases); dielectric constant κ 3% low and 37% (76 cases); Tauc gap 13% low and 23% (31 cases, and 1 with no value). Over amorphous materials of all sorts, they were 1% high and 2% for 50 bond lengths, and 1% high and 13% for 53 coordination numbers. No formation energy or thermal conductivity was compared.", "properties": {"density": {"bar": "met", "least_change_taken_as_resolved": "12%"}, "Young's modulus": {"bar": "missed, with an error in a change of 21% (23% among films), against a bar of 11% and 64% for predicting no change", "least_change_taken_as_resolved": "26%"}, "refractive index": {"bar": "missed, with an error in a change of 4.1% among films, against a bar of 3.5% and 19% for predicting no change", "least_change_taken_as_resolved": "7%"}, "dielectric constant κ": {"bar": "missed, with an error in a change of 37% (45% among films), against a bar of 15% and 90% for predicting no change", "least_change_taken_as_resolved": "57%"}, "Tauc gap": {"bar": "missed, with an error in a change of 23%, against a bar of 9% and 39% for predicting no change", "least_change_taken_as_resolved": "26%"}, "mean bond length": {"bar": "missed, with an error in a change of 2.7% among films, against a bar of 2% and 22% for predicting no change", "least_change_taken_as_resolved": "4%"}, "mean coordination number": {"bar": "missed, with an error in a change of 13% (15% among films), against a bar of 10% and 69% for predicting no change", "least_change_taken_as_resolved": "17%"}}}, "atoms_in_the_cell": {"B": 8, "O": 66, "Si": 23, "Zr": 4}, "density_g_per_cm3": 2.266, "youngs_modulus_gpa": 40.932, "mean_coordination": 3.857, "mean_bond_length_angstrom": 1.632, "formation_energy_ev_per_atom": -2.911, "static_dielectric_constant": 4.345, "refractive_index": 1.492, "tauc_gap_ev": 6.101, "bulk_modulus_gpa": 25.009, "shear_modulus_gpa": 16.677, "electronic_dielectric_constant": 2.196, "hse06_gap_between_levels_at_gamma_ev": 6.151, "failures": [], "structure_from_the_learned_potential": {"cubic_cell_side_angstrom": 11.687, "positions_angstrom": {"B": [[3.726, 9.176, 7.581], [11.592, 0.567, 7.158], [0.139, 4.524, 10.448], [1.967, 1.641, 7.825], [1.023, 1.95, 0.674], [8.789, 10.228, 4.002], [5.53, 2.224, 9.629], [11.102, 3.027, 2.168]], "O": [[4.099, 4.773, 3.866], [2.674, 9.788, 0.79], [10.436, 0.908, 6.525], [4.68, 4.94, 10.949], [5.234, 2.554, 8.355], [4.917, 7.177, 9.599], [8.179, 2.459, 6.36], [9.089, 1.454, 8.547], [2.562, 2.782, 8.245], [10.027, 2.246, 1.756], [1.821, 11.449, 4.962], [2.875, 9.757, 6.68], [4.761, 2.333, 10.719], [10.205, 6.482, 3.896], [7.503, 3.648, 0.441], [9.12, 5.614, 8.006], [2.283, 1.943, 0.255], [1.571, 5.587, 3.823], [2.736, 7.047, 5.894], [4.892, 9.191, 2.101], [5.431, 0.477, 3.465], [4.688, 11.546, 0.947], [2.719, 0.619, 7.3], [10.146, 11.297, 1.132], [2.739, 9.504, 3.524], [10.415, 3.461, 7.283], [7.606, 10.852, 3.921], [0.679, 10.919, 2.616], [10.835, 4.257, 11.368], [0.449, 11.002, 7.05], [8.925, 8.87, 4.264], [2.924, 0.466, 2.77], [8.575, 3.726, 9.688], [8.884, 4.226, 4.604], [9.059, 1.42, 11.141], [6.834, 1.725, 9.988], [0.601, 1.546, 7.849], [10.219, 6.824, 0.671], [8.299, 6.139, 10.518], [7.295, 0.735, 1.661], [6.328, 3.824, 4.975], [1.157, 7.489, 1.351], [4.764, 2.326, 1.716], [5.187, 5.985, 5.927], [4.878, 9.32, 11.149], [2.844, 4.744, 1.592], [4.058, 3.581, 6.207], [8.581, 5.316, 2.21], [0.192, 9.026, 11.567], [1.458, 4.376, 10.736], [11.629, 8.348, 4.761], [2.643, 7.878, 10.766], [7.709, 1.863, 3.928], [9.962, 10.902, 3.712], [3.611, 9.425, 8.904], [6.517, 5.227, 8.855], [10.881, 4.143, 2.917], [10.677, 8.846, 2.314], [3.459, 7.054, 2.69], [0.682, 2.66, 1.835], [11.459, 4.978, 9.19], [4.794, 8.217, 4.577], [4.001, 4.933, 8.454], [0.019, 1.31, 11.645], [4.658, 8.288, 7.149], [11.482, 5.782, 6.691]], "Si": [[3.971, 8.477, 3.224], [7.047, 0.559, 3.243], [10.833, 10.595, 2.397], [9.543, 2.128, 7.142], [4.336, 7.354, 5.871], [9.586, 5.02, 3.387], [4.045, 8.407, 10.098], [4.394, 0.845, 2.253], [2.074, 10.971, 3.456], [10.308, 8.095, 3.904], [7.756, 3.111, 4.942], [1.762, 8.565, 0.239], [3.969, 3.46, 7.806], [10.215, 1.15, 0.554], [1.988, 11.077, 6.514], [10.636, 4.978, 7.808], [4.314, 9.985, 0.81], [11.293, 7.894, 0.95], [2.959, 5.521, 2.97], [5.056, 5.569, 9.532], [8.433, 2.125, 9.824], [8.087, 5.249, 9.206], [4.918, 4.544, 5.22]], "Zr": [[3.122, 3.763, 11.631], [6.407, 2.133, 0.497], [0.914, 6.64, 5.315], [9.085, 5.049, 0.28]]}}, "structure_relaxed_by_dft": {"cubic_cell_side_angstrom": 11.642, "positions_angstrom": {"B": [[3.737, 9.146, 7.548], [11.545, 0.522, 7.147], [0.145, 4.449, 10.42], [1.931, 1.642, 7.823], [1.024, 1.911, 0.702], [8.716, 10.192, 4.008], [5.493, 2.189, 9.545], [11.053, 3.001, 2.177]], "O": [[4.091, 4.774, 3.83], [2.662, 9.8, 0.788], [10.411, 0.867, 6.469], [4.745, 4.853, 10.905], [5.19, 2.56, 8.283], [4.91, 7.147, 9.605], [8.139, 2.415, 6.353], [9.113, 1.423, 8.517], [2.513, 2.795, 8.245], [9.974, 2.226, 1.754], [1.794, 11.437, 4.944], [2.922, 9.748, 6.627], [4.72, 2.244, 10.639], [10.154, 6.458, 3.892], [7.485, 3.606, 0.408], [9.117, 5.595, 7.951], [2.293, 1.89, 0.288], [1.558, 5.582, 3.775], [2.774, 7.033, 5.854], [4.885, 9.207, 2.091], [5.38, 0.548, 3.455], [4.673, 11.557, 0.931], [2.705, 0.651, 7.265], [10.071, 11.233, 1.125], [2.729, 9.487, 3.516], [10.395, 3.432, 7.198], [7.528, 10.812, 3.922], [0.652, 10.874, 2.608], [10.793, 4.194, 11.347], [0.471, 10.919, 7.043], [8.869, 8.838, 4.284], [2.887, 0.491, 2.744], [8.547, 3.705, 9.606], [8.832, 4.219, 4.621], [9.006, 1.41, 11.094], [6.81, 1.719, 9.893], [0.567, 1.505, 7.874], [10.201, 6.774, 0.686], [8.286, 6.109, 10.471], [7.256, 0.718, 1.647], [6.271, 3.755, 4.969], [1.156, 7.498, 1.396], [4.729, 2.376, 1.667], [5.213, 5.964, 5.894], [4.87, 9.324, 11.096], [2.845, 4.749, 1.55], [3.972, 3.611, 6.175], [8.512, 5.295, 2.214], [0.174, 9.001, 11.532], [1.471, 4.297, 10.705], [11.591, 8.334, 4.749], [2.638, 7.854, 10.766], [7.702, 1.855, 3.903], [9.889, 10.872, 3.71], [3.564, 9.372, 8.872], [6.506, 5.222, 8.785], [10.815, 4.126, 2.911], [10.605, 8.811, 2.322], [3.465, 7.056, 2.668], [0.681, 2.618, 1.865], [11.42, 4.902, 9.157], [4.82, 8.218, 4.554], [3.972, 4.942, 8.434], [0.017, 1.283, 11.617], [4.688, 8.263, 7.136], [11.485, 5.752, 6.662]], "Si": [[3.975, 8.475, 3.214], [6.999, 0.566, 3.234], [10.76, 10.554, 2.401], [9.529, 2.091, 7.095], [4.376, 7.341, 5.845], [9.526, 5.0, 3.392], [4.029, 8.382, 10.075], [4.347, 0.901, 2.231], [2.049, 10.949, 3.442], [10.251, 8.068, 3.92], [7.718, 3.084, 4.94], [1.748, 8.567, 0.263], [3.91, 3.472, 7.775], [10.159, 1.129, 0.553], [2.0, 11.043, 6.486], [10.623, 4.934, 7.763], [4.303, 9.993, 0.8], [11.245, 7.871, 0.971], [2.956, 5.523, 2.931], [5.061, 5.542, 9.501], [8.412, 2.111, 9.762], [8.076, 5.235, 9.144], [4.889, 4.53, 5.193]], "Zr": [[3.146, 3.7, 11.585], [6.381, 2.094, 0.458], [0.942, 6.631, 5.289], [9.053, 5.025, 0.295]]}}, "run_times": ["melt and quench on the learned potential PET-MAD-S 1.6 (with VASP's single points, to correct its pressure), 6 runs (96 to 101 atoms): 5,533 to 7,854 s each on 4 vCPUs (AMD EPYC).", "r²SCAN+rVV10 relaxation in VASP, 6 runs (96 to 101 atoms): 275 to 1,047 s each on 16 vCPUs (AMD EPYC, Intel Xeon).", "r²SCAN response to a field in VASP, 4 runs (96 to 101 atoms): 744 to 2,463 s each on 16 vCPUs (AMD EPYC, Intel Xeon).", "r²SCAN response to a field in VASP (again, by damped steps, as the Born charges had missed their sum rule), 3 runs (96 to 101 atoms): 1,259 to 2,953 s each on 16 vCPUs (AMD EPYC).", "r²SCAN+rVV10 force constants in VASP, 4 runs (96 to 101 atoms): 366 to 901 s each on 16 vCPUs (AMD EPYC, Intel Xeon).", "r²SCAN+rVV10 elastic constants in VASP, 6 runs (96 to 101 atoms): 624 to 1,727 s each on 16 vCPUs (AMD EPYC, Intel Xeon).", "HSE06 levels in VASP, 4 runs (96 to 101 atoms): 109 to 240 s each on 16 vCPUs (AMD EPYC, Intel Xeon).", "r²SCAN optical spectrum in VASP, 4 runs (96 to 101 atoms): 555 to 709 s each on 16 vCPUs (AMD EPYC, Intel Xeon)."]}